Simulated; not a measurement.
{"material": "amorphous B₀.₆Ga₀.₄O₁.₅ on monolayer MoS₂", "family": "amorphous insulators on monolayer channels", "design": {"channel": "MoS2", "host": "B", "guest": "Ga", "share": 0.4, "nitrogen": 0}, "what": "one cell of amorphous B₀.₆Ga₀.₄O₁.₅", "formula": "Ga20B30O75", "method": "Quenched from the melt with the learned potential PET-MAD, which also gave the vibrations, and relaxed with its cell in r²SCAN (our DFT code). The gap with vibrations is from one snapshot, so its difference from the gap at rest is noisy. A gap is at Γ. It passes over one filled level for every 20 anions, and up to as many empty ones that are spread over fewer than ten atoms. The optical permittivity is from r²SCAN in VASP.", "check_against_measurements": {"summary": "This method failed its check, against 20 barriers for holes by photoemission on MoS₂ and WS₂ of one or more layers. A change of insulator was 1.31 eV off (root mean square), where 0.5 was allowed and predicting no change gives 1.28. The values were 1.0 eV off, and the worst, one each of TiO₂ and ZnO, 2.5 eV. Three changes of channel on silica were 0.95 eV off, against 0.57. Six conduction edges by internal photoemission were from 0.4 eV too low to 1.4 eV too high. These figures are from before hydrogen was tethered to the anions in the melt. The channel's gap, which the barrier for electrons subtracts, is unchecked, as are the density, the permittivity and the bonds.", "properties": {}}, "caveats": ["By our own rule, a cell is partly crystallised if its cations' strongest Bragg peak is over half a perfect crystal's. Glassy ones have 0.15 to 0.4 of it, and some lie between.", "The hybrid's gaps of these glasses can miss those of real films by about 2 eV either way. Silica's is 9.9 eV against a measured 8.9 (Afanas'ev and Stesmans, 2000)."], "quench_ps": 14.4, "partly_crystallised": false, "density_g_cm3": 2.809, "optical_permittivity_zz": 2.365, "gap_ev": {"r2scan": 4.204, "hse06": 5.426, "dielectric_dependent_pbe0": 8.02, "dielectric_dependent_pbe0_with_vibrations": 7.696}, "cations": {"B": {"anions_around": 3.0, "median_bond_angstrom": 1.368}, "Ga": {"anions_around": 4.55, "median_bond_angstrom": 1.89}}, "largest_force_left_ev_angstrom": 0.064, "structure_from_learned_potential": {"lattice_angstrom": [[12.143, 0.0, 0.0], [0.0, 12.143, 0.0], [0.0, 0.0, 12.143]], "sites_fractional": [["B", 0.0564, 0.41, 0.4817], ["O", 0.4305, 0.036, 0.8084], ["O", 0.971, 0.343, 0.4523], ["O", 0.47, 0.238, 0.1624], ["Ga", 0.7149, 0.1753, 0.9035], ["B", 0.2273, 0.7781, 0.3384], ["O", 0.1366, 0.1677, 0.4569], ["Ga", 0.5437, 0.2293, 0.5598], ["Ga", 0.525, 0.3531, 0.2518], ["B", 0.1818, 0.1552, 0.8563], ["Ga", 0.3217, 0.1831, 0.1661], ["O", 0.2294, 0.4073, 0.2348], ["O", 0.2964, 0.0098, 0.6635], ["O", 0.4084, 0.3238, 0.9407], ["O", 0.5758, 0.3602, 0.619], ["B", 0.7793, 0.6512, 0.034], ["B", 0.5604, 0.1619, 0.1605], ["O", 0.8779, 0.5999, 0.7451], ["B", 0.9981, 0.4744, 0.2128], ["Ga", 0.9151, 0.9447, 0.5945], ["O", 0.7621, 0.7539, 0.0372], ["Ga", 0.6392, 0.4931, 0.0768], ["O", 0.9541, 0.6895, 0.3354], ["O", 0.8156, 0.2744, 0.3649], ["O", 0.8514, 0.2217, 0.5538], ["O", 0.9406, 0.8583, 0.4442], ["O", 0.5633, 0.0738, 0.0961], ["Ga", 0.9297, 0.9067, 0.8212], ["O", 0.3769, 0.932, 0.1282], ["O", 0.2368, 0.058, 0.8383], ["Ga", 0.7383, 0.1208, 0.5833], ["O", 0.463, 0.6194, 0.5321], ["O", 0.0624, 0.5687, 0.2227], ["B", 0.223, 0.4483, 0.3371], ["O", 0.4433, 0.4746, 0.2167], ["O", 0.6741, 0.7005, 0.3279], ["O", 0.5896, 0.3965, 0.9781], ["O", 0.0824, 0.1566, 0.6434], ["O", 0.0806, 0.6591, 0.6105], ["B", 0.0757, 0.1223, 0.5363], ["Ga", 0.2513, 0.1003, 0.3919], ["O", 0.6457, 0.1575, 0.4661], ["O", 0.3119, 0.5184, 0.3652], ["Ga", 0.7267, 0.1456, 0.3389], ["B", 0.1525, 0.3422, 0.1815], ["B", 0.886, 0.1172, 0.047], ["Ga", 0.9476, 0.9967, 0.3675], ["B", 0.0362, 0.1135, 0.7366], ["B", 0.5213, 0.3141, 0.9493], ["Ga", 0.5344, 0.0029, 0.6947], ["O", 0.235, 0.5436, 0.5845], ["O", 0.5923, 0.7141, 0.8695], ["O", 0.0713, 0.1577, 0.835], ["O", 0.5464, 0.8247, 0.1549], ["O", 0.3048, 0.9881, 0.4695], ["O", 0.566, 0.2122, 0.9209], ["B", 0.3214, 0.0339, 0.7692], ["O", 0.6585, 0.0346, 0.8725], ["O", 0.7859, 0.8816, 0.8488], ["B", 0.8799, 0.2789, 0.4636], ["B", 0.8122, 0.345, 0.7696], ["O", 0.6384, 0.1982, 0.2322], ["O", 0.0517, 0.4703, 0.5757], ["O", 0.7726, 0.2458, 0.7825], ["O", 0.2796, 0.8594, 0.2804], ["B", 0.0142, 0.9712, 0.9945], ["B", 0.3975, 0.5465, 0.286], ["O", 0.6505, 0.606, 0.5815], ["B", 0.1258, 0.559, 0.592], ["B", 0.5423, 0.6506, 0.5999], ["O", 0.034, 0.8883, 0.9238], ["O", 0.88, 0.4143, 0.8307], ["O", 0.8072, 0.0249, 0.342], ["O", 0.9601, 0.031, 0.7315], ["Ga", 0.7255, 0.6333, 0.4449], ["O", 0.4272, 0.6529, 0.2964], ["Ga", 0.6035, 0.7641, 0.0111], ["O", 0.6055, 0.1328, 0.6693], ["B", 0.0266, 0.0507, 0.1687], ["B", 0.8584, 0.4945, 0.7519], ["O", 0.282, 0.0513, 0.2418], ["Ga", 0.4948, 0.0641, 0.957], ["Ga", 0.94, 0.6864, 0.6418], ["O", 0.5324, 0.7257, 0.683], ["O", 0.0558, 0.0251, 0.2733], ["B", 0.3104, 0.9434, 0.2187], ["O", 0.4023, 0.2052, 0.5161], ["B", 0.4732, 0.8887, 0.0963], ["B", 0.3562, 0.9841, 0.5671], ["O", 0.5796, 0.6308, 0.0962], ["B", 0.0517, 0.6641, 0.2816], ["O", 0.1881, 0.246, 0.1382], ["B", 0.5792, 0.768, 0.7751], ["O", 0.8578, 0.6932, 0.5031], ["O", 0.8015, 0.1843, 0.023], ["O", 0.9196, 0.0348, 0.9746], ["O", 0.2605, 0.7469, 0.4384], ["B", 0.9216, 0.7507, 0.4232], ["O", 0.4925, 0.3225, 0.3934], ["O", 0.3291, 0.2233, 0.3368], ["B", 0.6936, 0.9351, 0.834], ["O", 0.0453, 0.378, 0.1752], ["O", 0.8904, 0.4818, 0.2371], ["O", 0.4631, 0.952, 0.577], ["O", 0.781, 0.5471, 0.0301], ["Ga", 0.5573, 0.6936, 0.238], ["O", 0.6081, 0.8831, 0.7685], ["O", 0.7731, 0.9809, 0.6059], ["O", 0.0001, 0.0399, 0.5082], ["B", 0.4062, 0.2528, 0.4144], ["O", 0.9427, 0.8282, 0.6881], ["O", 0.1403, 0.4258, 0.4075], ["B", 0.3355, 0.2379, 0.9458], ["O", 0.138, 0.7332, 0.2849], ["O", 0.5049, 0.8983, 0.987], ["O", 0.3595, 0.1438, 0.0081], ["O", 0.7426, 0.4799, 0.4366], ["Ga", 0.7822, 0.4104, 0.3024], ["O", 0.6589, 0.4215, 0.2126], ["Ga", 0.6767, 0.4495, 0.5729], ["Ga", 0.3192, 0.6245, 0.4943], ["O", 0.077, 0.9931, 0.0848], ["O", 0.9404, 0.122, 0.1467], ["O", 0.7916, 0.4254, 0.6796], ["O", 0.2371, 0.2462, 0.8923]]}, "structure_after_r2scan": {"lattice_angstrom": [[11.626, 0.295, 0.347], [0.295, 12.615, -0.079], [0.347, -0.079, 11.783]], "sites_fractional": [["B", 0.0613, 0.4335, 0.4807], ["O", 0.4467, 0.051, 0.8051], ["O", 0.9844, 0.3621, 0.4506], ["O", 0.467, 0.2488, 0.1588], ["Ga", 0.7221, 0.1688, 0.8939], ["B", 0.222, 0.7893, 0.3143], ["O", 0.1325, 0.1294, 0.4749], ["Ga", 0.5226, 0.2566, 0.5871], ["Ga", 0.5207, 0.3547, 0.2552], ["B", 0.1731, 0.1285, 0.8651], ["Ga", 0.3193, 0.1867, 0.1759], ["O", 0.244, 0.4141, 0.2264], ["O", 0.3277, 0.0074, 0.6529], ["O", 0.3881, 0.3128, 0.929], ["O", 0.5314, 0.3926, 0.6332], ["B", 0.8165, 0.5673, 0.9882], ["B", 0.5608, 0.1707, 0.1662], ["O", 0.8495, 0.5809, 0.7389], ["B", 0.9982, 0.4967, 0.2172], ["Ga", 0.8799, 0.9391, 0.6194], ["O", 0.8302, 0.6656, 0.9746], ["Ga", 0.6287, 0.4784, 0.0778], ["O", 0.9573, 0.715, 0.3304], ["O", 0.8397, 0.2823, 0.3556], ["O", 0.8831, 0.2244, 0.5444], ["O", 0.8992, 0.8593, 0.4607], ["O", 0.5735, 0.088, 0.0961], ["Ga", 0.8862, 0.8834, 0.8556], ["O", 0.4148, 0.9302, 0.1254], ["O", 0.2424, 0.0424, 0.8329], ["Ga", 0.7458, 0.1677, 0.6054], ["O", 0.4562, 0.6494, 0.52], ["O", 0.0668, 0.5832, 0.2163], ["B", 0.2366, 0.466, 0.3271], ["O", 0.468, 0.4871, 0.2001], ["O", 0.6791, 0.7088, 0.3284], ["O", 0.5541, 0.4066, 0.9752], ["O", 0.0731, 0.114, 0.6708], ["O", 0.0584, 0.6769, 0.6312], ["B", 0.0666, 0.0886, 0.5584], ["Ga", 0.2657, 0.0866, 0.4012], ["O", 0.6583, 0.2266, 0.4884], ["O", 0.3179, 0.5427, 0.3446], ["Ga", 0.7297, 0.1702, 0.3558], ["B", 0.1564, 0.3547, 0.1852], ["B", 0.8871, 0.0951, 0.0474], ["Ga", 0.933, 0.9902, 0.3856], ["B", 0.02, 0.0741, 0.7666], ["B", 0.5053, 0.3174, 0.9458], ["Ga", 0.5878, 0.0203, 0.696], ["O", 0.2274, 0.5709, 0.5803], ["O", 0.5949, 0.7091, 0.8602], ["O", 0.0557, 0.1142, 0.867], ["O", 0.5901, 0.8161, 0.1135], ["O", 0.3639, 0.9902, 0.4534], ["O", 0.5706, 0.2221, 0.9236], ["B", 0.3414, 0.0333, 0.763], ["O", 0.6657, 0.0363, 0.8593], ["O", 0.74, 0.8639, 0.9293], ["B", 0.9036, 0.2875, 0.4553], ["B", 0.8261, 0.3324, 0.7453], ["O", 0.6246, 0.2013, 0.2531], ["O", 0.0402, 0.4982, 0.5737], ["O", 0.7925, 0.2341, 0.7637], ["O", 0.2858, 0.8668, 0.2676], ["B", 0.0033, 0.9294, 0.0062], ["B", 0.4105, 0.5652, 0.2629], ["O", 0.6387, 0.6115, 0.5877], ["B", 0.1126, 0.5838, 0.5964], ["B", 0.5292, 0.67, 0.5995], ["O", 0.0118, 0.8461, 0.934], ["O", 0.9041, 0.3955, 0.7923], ["O", 0.7939, 0.0421, 0.3602], ["O", 0.9363, 0.0008, 0.7616], ["Ga", 0.718, 0.6284, 0.4415], ["O", 0.4353, 0.6679, 0.2646], ["Ga", 0.6766, 0.7325, 0.9849], ["O", 0.5976, 0.1703, 0.688], ["B", 0.0243, 0.0232, 0.173], ["B", 0.8533, 0.4779, 0.7311], ["O", 0.2922, 0.0501, 0.2372], ["Ga", 0.497, 0.0848, 0.9563], ["Ga", 0.9053, 0.6861, 0.6529], ["O", 0.5162, 0.7464, 0.6816], ["O", 0.0481, 0.002, 0.2811], ["B", 0.3299, 0.9461, 0.2102], ["O", 0.3907, 0.2177, 0.5272], ["B", 0.5149, 0.8922, 0.0748], ["B", 0.4066, 0.9923, 0.5584], ["O", 0.6277, 0.6233, 0.0888], ["B", 0.0551, 0.6823, 0.2656], ["O", 0.184, 0.2556, 0.1475], ["B", 0.5747, 0.7751, 0.7743], ["O", 0.8497, 0.685, 0.5022], ["O", 0.8157, 0.1719, 0.0094], ["O", 0.9022, 0.9955, 0.9937], ["O", 0.233, 0.757, 0.4219], ["B", 0.9056, 0.7561, 0.4274], ["O", 0.4551, 0.3448, 0.3954], ["O", 0.3199, 0.2156, 0.345], ["B", 0.6462, 0.9258, 0.8868], ["O", 0.046, 0.3984, 0.1847], ["O", 0.8848, 0.5097, 0.2487], ["O", 0.5204, 0.9778, 0.5702], ["O", 0.7864, 0.4737, 0.0023], ["Ga", 0.5796, 0.7031, 0.2195], ["O", 0.6092, 0.8805, 0.7778], ["O", 0.7485, 0.0223, 0.6246], ["O", 0.9868, 0.0151, 0.5305], ["B", 0.3884, 0.2617, 0.4227], ["O", 0.866, 0.8196, 0.7108], ["O", 0.1562, 0.4474, 0.4098], ["B", 0.3182, 0.2298, 0.9435], ["O", 0.1432, 0.7469, 0.2465], ["O", 0.5396, 0.9301, 0.9667], ["O", 0.3515, 0.145, 0.0131], ["O", 0.7233, 0.4801, 0.4339], ["Ga", 0.7883, 0.4127, 0.2994], ["O", 0.6677, 0.4014, 0.2068], ["Ga", 0.6479, 0.459, 0.5766], ["Ga", 0.3095, 0.6472, 0.4813], ["O", 0.074, 0.9546, 0.0889], ["O", 0.9469, 0.1045, 0.1443], ["O", 0.777, 0.4125, 0.669], ["O", 0.217, 0.2241, 0.8916]]}, "run_times": ["r²SCAN and HSE06 on the channel in our DFT code, 2 runs (3 to 12 atoms): 8 to 30 s each on 16 vCPUs (AMD EPYC, Intel Xeon).", "melt, quench and vibrations of the glass with PET-MAD, 6 runs (125 atoms): 2,158 to 3,386 s each on 4 vCPUs (AMD EPYC).", "r²SCAN relaxation of the glass in our DFT code, 6 runs (125 atoms): 205 to 811 s each on 16 vCPUs (AMD EPYC, Intel Xeon).", "levels of the glass in our DFT code, once with HSE06 and twice with dielectric-dependent PBE0, 6 runs (125 atoms): 286 to 542 s each on 16 vCPUs (AMD EPYC).", "melt and quench of the film with PET-MAD, 16 runs (157 atoms): 2,192 to 3,874 s each on 4 vCPUs (AMD EPYC).", "relaxation of the sheet on the film with PET-MAD and D3, 16 runs (193 atoms): 557 to 1,065 s each on 4 vCPUs (AMD EPYC).", "r²SCAN+rVV10 relaxation of the stack in our DFT code, 16 runs (193 atoms): 68 to 177 s each on 16 vCPUs (AMD EPYC, Intel Xeon)."]}